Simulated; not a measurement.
{"formula": "Hf2CoPd", "space_group": "C2/m", "property": "Bader charges", "method": {"name": "r²SCAN, with Bader's analysis of the density", "program": "our DFT code", "known_error": "In our tests on over 100 crystals, our DFT code's and VASP's mean charges of an element differed by 0.01 e in the median, and by about 0.3 e at most, in perchlorates, where our DFT code's match a calculation with all the electrons."}, "notes": ["A Bader charge is not an oxidation state: in a salt it's usually smaller, and in an alloy it also counts how the atoms share the space.", "Our own script averages the atoms' charges, and gives any maximum of the density on a bond between two like atoms of a non-metal or metalloid to those atoms.", "Electrons between the atoms, as in an electride, count as an atom's unless the density has a maximum there.", "The values leave out spin–orbit coupling.", "The remaining notes are on the crystal's structure and ground state.", "r²SCAN puts the magnetic metals Cr, Fe and Co too low in energy beside many of their compounds, so one that has been made can seem unstable, most of all where that element is among its competing phases.", "r²SCAN can give a metal moments that are too large, or that the real one lacks, and can choose the wrong order."], "values": {"mean_charges_e": {"Hf": 1.5, "Co": -1.56, "Pd": -1.43}, "mean_basin_volumes_Å3": {"Hf": 14.2, "Co": 17.7, "Pd": 21.9}}, "structure": {"cell": {"a": 13.02, "b": 3.167, "c": 8.647, "beta": 130.12}, "sites": [["Hf", "4i", 0.1332, 0, 0.2408], ["Hf", "4i", 0.1485, 0, 0.7891], ["Co", "4i", 0.4124, 0, 0.0367], ["Pd", "4i", 0.4097, 0, 0.5387]], "relaxed_in": "r²SCAN", "starting_structure": "a calculated one from the Open Quantum Materials Database"}, "ground_state": {"method": "r²SCAN", "program": "our DFT code", "energy_above_hull_meV_per_atom": 18, "magnetic_order": "antiferromagnetic"}, "run_times": {"this_property": ["Our DFT code, r²SCAN single point with Bader charges, 2 runs (8 atoms, 648 k-points, spin-polarised): 2.4 to 5.0 min each on 16 vCPUs (AMD EPYC)."]}}